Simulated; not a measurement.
{"formula": "RbZn4(BO3)3", "space_group": "P2/c", "property": "vacancy", "of": {"defect": "Zn vacancy", "site": ["Zn", "4g", 0.487, 0.1494, 0.1246], "charge": 0}, "method": {"name": "r²SCAN supercell, relaxed in a fixed cell", "program": "dft", "known_error": "In 25 pure metals the vacancy's energy was 0.3 eV from the measured one on average and up to 1.1 eV off, and five vacancies other than O's in compounds with a gap were 0.2 to 1.1 eV too low; no alloy or metallic compound was checked, and of magnetic compounds only two oxides, whose O vacancies were 0.3 and 0.9 eV too high."}, "notes": ["It is in a supercell of 136 atoms that repeats every 12.1 Å.", "In the compound the chemical potential of Zn is at most its element's, and wherever it is lower, the vacancy costs less by as much.", "Only the neutral defect was calculated, though in a crystal with a gap a charged one may cost less.", "An element's sites are numbered in the order in which the structure lists them.", "The remaining notes are on the crystal's structure and ground state.", "The gap in r²SCAN is typically 20 to 30% too narrow, by our tests."], "caution": "Some of these results are doubtful; see the notes after them.", "structure": {"cell": {"a": 6.854, "b": 5, "c": 12.696, "beta": 92.46}, "sites": [["Rb", "2e", 0, 0.2289, 0.25], ["Zn", "4g", 0.209, 0.3348, 0.5609], ["Zn", "4g", 0.487, 0.1494, 0.1246], ["B", "2f", 0.5, 0.6538, 0.25], ["B", "4g", 0.1897, 0.1531, 0.9535], ["O", "2f", 0.5, 0.3773, 0.25], ["O", "4g", 0.0436, 0.2525, 0.8914], ["O", "4g", 0.2628, 0.1057, 0.4381], ["O", "4g", 0.2737, 0.2956, 0.0378], ["O", "4g", 0.4065, 0.2087, 0.669]], "relaxed_in": "r²SCAN", "starting_structure": "a measured one from the Crystallography Open Database"}, "values": {"formation_energy_with_its_atom_put_in_its_element_eV": 6.11, "the_same_with_no_atom_moved_eV": 6.74, "element_as": "hcp Zn (space group P6_3/mmc)", "change_of_net_moment_muB": 2.0}, "ground_state": {"method": "r²SCAN", "program": "dft", "energy_above_hull_meV_per_atom": 4, "magnetic_order": "none"}, "notes_on_the_results": {"notes": ["Of the sites that DFT relaxed, the cheapest is Zn2.", "Relaxing moves the nearest atoms: 4 O by 0.17 to 0.30 Å outwards. The distances that shorten by 0.4 Å or more, to under 3.6 Å, are 1 O–Rb from 3.51 to 2.97 Å and 1 O–Rb from 3.72 to 3.18 Å.", "The crystal's gap in r²SCAN is 3.44 eV, and the vacancy leaves 2.0 empty states about 0.1 eV above the valence band.", "Many real oxides, nitrides and halides trap a hole on one or two anions beside a cation's vacancy, and a functional without exact exchange tends to spread it. So such a vacancy's empty levels may lie much deeper in the gap, and nothing here shows that it is a shallow acceptor.", "A learned potential (PET-OMat) gave DFT its first guesses, and found no other low minimum by pushing the atoms around this vacancy. From the undistorted crystal, DFT reached the same energy. Eight further starting structures for DFT had a new bond between two of the vacancy's anions. Those gave no clearly lower form. Also relaxed: Zn1 from its first guess, 0.13 eV higher (its largest move is O's 0.76 Å); Zn2 from a starting structure with bonded anions, 0.71 eV higher (its largest move is O's 1.30 Å, its shortest new contact is O–O at 1.47 Å and its highest filled level lies about 0.4 eV above the valence band); Zn2 from a starting structure with bonded anions, 0.88 eV higher (its largest move is O's 1.77 Å, its shortest new contact is O–O at 1.48 Å and its highest filled level lies about 0.4 eV above the valence band); Zn1 from a starting structure with bonded anions, 1.04 eV higher; Zn1 from a starting structure with bonded anions, 1.86 eV higher."]}, "run_times": {"this_property": ["The learned potential PET-OMat, relaxations of a supercell with a vacancy (135 atoms, 2 defect positions): 4.8 min on 16 vCPUs (Intel Xeon).", "r²SCAN relaxation in a fixed cell, 21 runs (4 k-points): from 39 s (136 atoms, 6 steps) to 2.6 min (135 atoms, spin-polarised, 9 steps) on 16 vCPUs, summing to 32 min.", "r²SCAN single point, 37 runs: from 11 s (34 atoms, 48 k-points) to 2.7 min (135 atoms, 12 k-points, spin-polarised) on 16 vCPUs, summing to 41 min.", "r²SCAN single point (34 atoms, 16 k-points): 16 s on 4 vCPUs (AMD EPYC).", "Together these used 21 vCPU-hours.", "Its runs, timed or not, include those on the perfect crystal, but not any shared ones behind its element's energy."]}}